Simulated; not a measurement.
{"molecule": "AlCl(NHMe)", "what": "The cross section and rate for the ionisation of chloro(methylamido)aluminium by electrons, with its polarisability, in the gas", "formula": "CH4AlClN", "ligands": {"NHMe": "methylamido"}, "about": "Each species is calculated as one molecule in vacuum, in its lowest form found. Molecules are chosen to fill series, and some have never been made.", "series": ["The ions of MCl(NHMe), in the gas", "The ions of Al(NHMe)X, in the gas", "The ions of AlClX, in the gas", "The ions of AlClₙ(NHMe), in the gas"], "method": {"structure": "The lowest form found of the neutral, a doublet, from starts that the learned potential OrbMol-v2 proposed. It was relaxed in ωB97X-D3(BJ), in PySCF.", "cross_section": "The binary-encounter-Bethe (BEB) model of Kim and Rudd (Phys. Rev. A 50, 3954), a formula with no fitted constant, on the binding and kinetic energies of Hartree–Fock orbitals from PySCF 2.15.1. Those are in def2-TZVP. The level with the largest share (96%) of the orbital that ωB97X-D3(BJ)'s ion lacks is moved to ωB97M-V's vertical ionisation energy, as is any that lies above that, and the others keep Hartree–Fock's energies, which are often too deep. The rates depend strongly on those levels, so they're rougher than the peak. It's the total over all the ions that a collision gives, but leaves out excitation followed by autoionisation. Orbitals of like energies are listed together. Atoms beyond Ne have that basis uncontracted, and SBKJC core potentials, after Huo and Kim (Chem. Phys. Lett. 319, 576). Ionisation from those cores is left out.", "on_G₀W₀'s_levels": "The same sum, on ωB97X-D3(BJ)'s orbitals in that basis, with their binding energies from PySCF's G₀W₀ (density-fitted, by analytic continuation), and with no level moved. Each estimates a band of the photoelectron spectrum, without spin–orbit coupling, though beyond about 20 eV a real band often breaks up into satellites. Levels that DFT puts deeper than 40 eV only keep DFT's energies, and are marked so. A level's make-up is Löwdin's, in the free atoms' orbitals. Each spin has levels of its own, which only roughly stand for the ion's multiplets.", "dipole_and_polarisability": "ωB97M-V without its VV10 term, in PySCF, with all electrons in x2c-TZVPPall and diffuse functions. The polarisability is the electronic part alone, from the dipole in small static fields."}, "checks_against_measurements": ["On 13 measured peak cross sections of main-group molecules (etchants, CO2 and halides of Si, Ga, Ge and Sn), BEB on Hartree–Fock's levels is off by a mean of 1.54 Å² (20.6%), and it misses the limits that were set beforehand (20% in values, 50% in their differences, and 85% of those with the right sign). Its mean signed error is -9.8%, and its largest is 3.71 Å². Its differences between related molecules are 38% off, and 10 of the 11 that are clearly not zero have the right sign. On those 13, BEB on G₀W₀'s levels is off by 22.7%, and misses the limits too. On 7 more (alcohols, oxides of nitrogen and C2H2), which are too few to judge, the two are off by 12.5% and 20.6%, or 16.1% and 19.5% with a rough value for SiMe4.", "The rates, and the cross sections away from the peak, aren't checked.", "On 240 measured photoelectron bands up to 20 eV, of 50 small closed-shell molecules with no metal (matched in order), G₀W₀ is off by a mean of 0.24 eV (1.6%) and at most 1.0 eV, which passes the limit of 3% that was set beforehand. On 58 measured first bands of closed shells, many with heavy atoms, G₀W₀ is off by a mean of 0.15 eV (1.3%) and at most 0.5 eV, which passes the limit of 3% that was set beforehand. Radicals' aren't checked.", "On 16 measured polarisabilities (of hydrides, halides, three metallocenes and OsO4), ωB97M-V is off by a mean of 0.31 Å³ (3.6%), which passes the limit of 6% that was set beforehand, as do its trends. It had no case like this one, so this counts as unchecked."], "vertical_ionisation_energy_eV": {"ωB97M-V": 8.05, "PBE0-D3(BJ)": 8.25, "r²SCAN-D4": 8.26, "B2GP-PLYP-D3(BJ)": 8.15, "CCSD(T)": 8.16}, "Hartree–Fock_orbitals_[binding_eV,kinetic_eV,electrons]": [[8.8, 14.3, 1, "moved to the ionisation energy"], [10.3, 37.9, 2], [12.5, 22.1, 4], [13.3, 31.7, 1], [13.6, 32.1, 1], [14.3, 23.9, 1], [14.7, 23.6, 1], [15.7, 36.0, 1], [15.9, 26.8, 2], [16.0, 34.4, 1], [17.8, 30.1, 2], [24.3, 38.0, 2], [29.0, 14.4, 2], [31.4, 47.0, 2], [306.1, 436.0, 2], [422.7, 601.9, 2]], "BEB_cross_section_Å²": {"10 eV": 0.341, "12 eV": 0.856, "15 eV": 2.15, "20 eV": 4.79, "30 eV": 8.28, "50 eV": 10.9, "70 eV": 11.3, "100 eV": 10.8, "200 eV": 8.33, "500 eV": 4.78, "1000 eV": 2.87}, "its_peak": {"eV": 68, "Å²": 11.3}, "BEB_rate_coefficient_for_Maxwellian_electrons_m³_per_s": {"kT = 2 eV": {"value": 4.9e-16, "with_the_methods'_highest_and_lowest_ionisation_energies": [4.5e-16, 4.9e-16]}, "kT = 3 eV": {"value": 3.2e-15, "with_the_methods'_highest_and_lowest_ionisation_energies": [3e-15, 3.2e-15]}, "kT = 5 eV": {"value": 1.8e-14, "with_the_methods'_highest_and_lowest_ionisation_energies": [1.8e-14, 1.8e-14]}, "kT = 10 eV": {"value": 8.6e-14, "with_the_methods'_highest_and_lowest_ionisation_energies": [8.5e-14, 8.6e-14]}}, "on_G₀W₀'s_levels": {"G₀W₀_levels_[binding_eV,kinetic_eV,electrons,make-up]": [[8.5, 15.6, 1, "41% Al 3s, 34% Al 3p"], [9.5, 38.6, 2, "74% N 2p"], [11.9, 22.2, 4, "92% Cl 3p"], [12.7, 33.1, 2, "29% N 2p, 24% Cl 3p"], [13.8, 23.8, 2, "50% Cl 3p"], [14.9, 35.0, 2, "43% N 2p, 27% C 2p"], [15.0, 27.3, 2, "53% C 2p, 29% H 1s"], [16.6, 30.3, 2, "45% N 2p, 24% C 2p"], [21.8, 39.2, 2, "34% H 1s, 31% C 2s"], [24.6, 14.6, 2, "85% Cl 3s"], [27.0, 47.6, 2, "50% N 2s"], [280.1, 435.5, 2, "99% C 1s", "DFT's"], [391.6, 601.4, 2, "100% N 1s", "DFT's"]], "BEB_cross_section_Å²": {"10 eV": 0.284, "12 eV": 0.858, "15 eV": 2.44, "20 eV": 5.41, "30 eV": 9.23, "50 eV": 12.0, "70 eV": 12.4, "100 eV": 11.7, "200 eV": 9.0, "500 eV": 5.14, "1000 eV": 3.08}, "its_peak": {"eV": 66, "Å²": 12.4}, "BEB_rate_coefficient_for_Maxwellian_electrons_m³_per_s": {"kT = 2 eV": 4.9e-16, "kT = 3 eV": 3.5e-15, "kT = 5 eV": 2e-14, "kT = 10 eV": 9.6e-14}, "agreement": "Its first level, at 8.49 eV, is 5% above ωB97M-V's vertical ionisation energy. Its peak is 9% above that on Hartree–Fock's levels, and its rate at kT = 3 eV is 7% above theirs."}, "in_ωB97M-V": {"dipole_moment_D": 2.34, "mean_polarisability_Å³": 10.4}, "atoms_in_ωB97X-D3(BJ)_Å": "Al 0.000 0.000 0.000; Cl -2.102 -0.170 -0.182; C 0.237 1.531 -2.457; N 0.827 0.886 -1.287; H 0.611 1.098 -3.391; H 0.439 2.607 -2.472; H -0.847 1.398 -2.440; H 1.830 0.988 -1.260", "run_times": ["ωB97X-D3(BJ) relaxations of a neutral species, with its vibrations, and its single points in four functionals and with spin–orbit coupling, and its ions at that structure, its Hartree–Fock orbitals and its dipole in small fields, in PySCF (8 atoms): 405 s on 4 vCPUs (AMD EPYC).", "ωB97X-D3(BJ) single points of a neutral and its cation, with the neutral's Hartree–Fock orbitals and G0W0 levels, in PySCF (8 atoms): 99 s on 4 vCPUs (Intel Xeon)."]}